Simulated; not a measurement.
{"formula": "CaNiSi2", "space_group": "Cmcm", "property": "plasma frequency and Fermi velocity", "method": {"name": "r²SCAN", "program": "The DFT code and BoltzTraP2 26.3.1", "known_error": "In our tests on 28 metals, its plasma frequencies missed the measured ones by 13% in the median and were mostly too high, most of all in the magnets Fe and FeSn, at 1.7 and 2.6 times the measured."}, "notes": ["BoltzTraP2 interpolated the bands from 643 irreducible k-points. The sums over the Fermi surface are at 300 K, without spin–orbit coupling. The plasma frequency is Drude's, unscreened. All electrons are taken to have one mean free path λ, which isn't calculated. Correlations that make electrons heavier are left out."], "values": {"plasma_frequency_eV": 4.93, "rms_fermi_velocity_1e5_m_per_s": 6.35, "resistivity_times_mean_free_path_1e-16_ohm_m2": 13.5, "lowest_plasma_frequency_eV": 3.85, "highest_plasma_frequency_eV": 5.64, "resistivity_times_mean_free_path_along_best_axis_1e-16_ohm_m2": 10.2, "resistivity_times_mean_free_path_along_worst_axis_1e-16_ohm_m2": 20.3}, "structure": {"cell": {"a": 4.083, "b": 16.765, "c": 3.896}, "sites": [["Ca", "4c", 0, 0.1078, 0.25], ["Ni", "4c", 0, 0.3224, 0.25], ["Si", "4c", 0, 0.459, 0.25], ["Si", "4c", 0, 0.7507, 0.25]], "relaxed_in": "r²SCAN", "starting_structure": "a calculated one from the Materials Cloud three-dimensional crystals database, as copied in the data set Massive Atomic Diversity"}, "ground_state": {"method": "r²SCAN", "program": "dft", "energy_above_hull_meV_per_atom": 0, "magnetic_order": "none"}, "notes_on_the_results": {"notes": ["The plasma frequency is 5.64 eV along c, 5.12 along a and 3.85 along b, with a root mean square of 4.93.", "The resistivity times λ is 10.2 × 10⁻¹⁶ Ω m² along c, 13.3 along a and 20.3 along b, with a harmonic mean of 13.5."]}, "run_times": {"this_property": ["r²SCAN single point with band energies (8 atoms, 320 k-points, bands at 102 k-points): 13 s on 4 vCPUs (AMD EPYC).", "r²SCAN single point with band energies, 4 runs (8 atoms, 320 k-points): from 6 s (bands at 320 k-points) to 14 s (bands at 643 k-points) on 16 vCPUs (AMD EPYC), summing to 38 s.", "BoltzTraP2, band interpolation and Boltzmann transport, 3 runs (8 atoms, 5 bands): from 7 s (102 irreducible k-points) to 12 s (264 irreducible k-points) on 4 vCPUs (AMD EPYC), summing to 29 s.", "Together these used 13 vCPU-minutes."]}}